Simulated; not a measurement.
{"formula": "Cs2Al(NO3)5", "space_group": "P3_121", "property": "spin–orbit splittings at the band edges", "method": {"name": "r²SCAN with spin–orbit coupling", "program": "dft", "known_error": "In our tests on 11 semiconductors with no atom heavier than tellurium, r²SCAN's split-off energies were typically 5% under the measured ones (in Carrier and Wei, arXiv:cond-mat/0403409), while its gaps are usually too narrow, and its spin splittings have had only one test against measurement (Sakano et al., arXiv:1205.3005)."}, "notes": ["The bands, and so the gap, were made self-consistent with spin–orbit coupling, with no atom moved.", "Coordinates of k are in the reciprocal axes of the conventional cell.", "The remaining notes are on the crystal's structure and ground state.", "The gap in r²SCAN is typically 20 to 30% too narrow, by our tests."], "values": {"r²SCAN_gap_without_the_coupling_eV": 3.54, "r²SCAN_gap_with_the_coupling_eV": 3.54, "valence_top_at": "near k = (0, 0, 0.08)", "conduction_bottom_at": "H", "valence_spin_splitting_meV": 1, "conduction_spin_splitting_meV": 0}, "structure": {"cell": {"a": 11.059, "c": 9.954}, "sites": [["Cs", "3a", 0.2959, 0, "1/3"], ["Cs", "3b", 0.4624, 0, "5/6"], ["Al", "3a", 0.6862, 0, "1/3"], ["N", "3a", 0.902, 0, "1/3"], ["N", "6c", 0.0937, 0.749, 0.9406], ["N", "6c", 0.2454, 0.6834, 0.5811], ["O", "3a", 0.0106, 0, "1/3"], ["O", "6c", 0.0293, 0.7042, 0.36], ["O", "6c", 0.088, 0.8815, 0.6009], ["O", "6c", 0.1089, 0.6181, 0.5948], ["O", "6c", 0.1269, 0.7623, 0.8126], ["O", "6c", 0.1882, 0.3777, 0.3534], ["O", "6c", 0.1884, 0.4981, 0.9081], ["O", "6c", 0.2985, 0.61, 0.5742]], "relaxed_in": "r²SCAN", "starting_structure": "a calculated one from the Materials Project"}, "ground_state": {"method": "r²SCAN", "program": "dft", "energy_above_hull_meV_per_atom": 0, "magnetic_order": "none"}, "notes_on_the_results": {"notes": ["Without the coupling, the conduction edge at H has three levels within 252 meV. With it, the second pair of levels there lies 252 meV higher than the first, and the third 253 meV higher. The closest fit to one threefold level has a split-off energy of under 1 meV. That doesn't count as a value, since unrelated levels can fit so small an energy by chance.", "Without the coupling, the valence edge isn't a threefold level that lies clear of the other bands, so it gets no split-off energy.", "Spins at the valence edge: the band's two branches lie within 1 meV of each other. The edge lies 0.053 Å⁻¹ from Γ, where time reversal makes them meet, and 2.8 meV higher than the band there. That is more than the splitting, so the edge has been moved by something else, and no linear coefficient describes it.", "Spins at the conduction edge: the band's two branches lie within 1 meV of each other. The edge is a valley away from the k-points at which time reversal makes them meet, so it has no linear coefficient."]}, "run_times": {"this_property": ["r²SCAN+SOC single point with band energies (69 atoms, 12 k-points, with a search for the band edges over many further k-points): 4.8 min on 16 vCPUs (AMD EPYC)."]}}